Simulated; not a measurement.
{"formula": "BaAuScSe3", "space_group": "P2_1/m", "property": "electric field gradients and quadrupole couplings", "method": {"name": "r²SCAN+rVV10", "program": "dft", "known_error": "These runs use's own PAW data, which differ from the ground state's."}, "notes": ["The gradients are for atoms at rest. Vzz is the tensor's principal value of largest size. A coupling is the size of eQVzz/h, for the isotope's tabulated quadrupole moment Q (Stone, IAEA, INDC(NDS)-0833, 2021). A site's number counts its element's sites in the structure's order.", "Spin–orbit coupling is left out, which can move the gradients at and beside Au. In our tests it moved some heavy elements' by next to nothing, and Bi's in Bi₂Se₃ by over half."], "caution": "Some of these results are doubtful; see the notes after them.", "values": {"sites": {"Ba": {"Vzz_1e21_V_per_m2": 3.48, "asymmetry": 0.83, "isotope": "137Ba", "quadrupole_coupling_size_MHz": 19.9, "highest_NQR_line_MHz": 11.0}, "Au": {"Vzz_1e21_V_per_m2": 12.7, "asymmetry": 0.17, "Vzz_axis": "at 72° to its shortest bond (to Se)", "isotope": "197Au", "quadrupole_coupling_size_MHz": 168, "highest_NQR_line_MHz": 84.3}, "Sc": {"Vzz_1e21_V_per_m2": -1.54, "asymmetry": 0.72, "isotope": "45Sc", "quadrupole_coupling_size_MHz": 8.19, "highest_NQR_line_MHz": 1.66}, "Se1": {"Vzz_1e21_V_per_m2": 16.7, "asymmetry": 0.31}, "Se2": {"Vzz_1e21_V_per_m2": 2.85, "asymmetry": 0.96}, "Se3": {"Vzz_1e21_V_per_m2": 19.7, "asymmetry": 0.85}}}, "structure": {"cell": {"a": 8.203, "b": 4.094, "c": 9.461, "beta": 107.13}, "sites": [["Ba", "2e", 0.2203, 0.25, 0.2613], ["Au", "2e", 0.099, 0.25, 0.5937], ["Sc", "2e", 0.6807, 0.25, 0.1575], ["Se", "2e", 0.1026, 0.25, 0.8697], ["Se", "2e", 0.5489, 0.25, 0.8597], ["Se", "2e", 0.7159, 0.25, 0.4528]], "relaxed_in": "r²SCAN+rVV10", "starting_structure": "a calculated one from the Alexandria database"}, "ground_state": {"method": "r²SCAN+rVV10", "program": "dft", "energy_above_hull_meV_per_atom": 45, "magnetic_order": "none"}, "notes_on_the_results": {"notes": ["By Löwdin's projections in the DFT code, Au's d orbitals hold 9.74 electrons, and dxy + dx²−y² − (dxz + dyz)/2 − dz² is −0.02, with z along the axis of Vzz. These counts move charge from anions to cations, so they compare only between sites with like neighbours, and to about 0.03 electron. A positive imbalance makes Vzz more positive, but uneven p orbitals, which aren't counted, often outweigh it.", "The gradient at Au is less sure than the known error says. Those of linear gold(I) were 11 to 38% too small, and those of square-planar gold(III) up to 1.9 mm/s off, most of all where the measured one is near zero.", "Where the asymmetry is near 1, Vzz's sign and axis say little.", "The remaining notes are on the crystal's structure and ground state.", "In r²SCAN+rVV10, a gap as narrow as this crystal's is often half the real one, or less."]}, "run_times": {"this_property": ["r²SCAN+rVV10 single point with electric field gradients (12 atoms, 140 k-points): 26 s on 4 vCPUs (Intel Xeon).", "r²SCAN+rVV10 single point (12 atoms, 140 k-points): 17 s on 16 vCPUs (AMD EPYC).", "Together these used 6.3 vCPU-minutes."]}}